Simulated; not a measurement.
{"material": "amorphous Ti₀.₉Tb₀.₁O₁.₉₅ on 4H-SiC", "family": "amorphous insulators on GaN and silicon carbide", "design": {"channel": "4H-SiC", "host": "Ti", "guest": "Tb", "share": 0.1, "nitrogen": 0}, "what": "one periodic stack of amorphous Ti₀.₉Tb₀.₁O₁.₉₅ and 4H-SiC(0001), with two interfaces", "formula": "Tb4Ti31C120H24O80Si120", "method": "Quenched from the melt with the learned potential PET-MAD, and partly relaxed in r²SCAN (our DFT code) with the channel's inner planes held. The barriers use this stack's line-up, HSE06 edges for the channel, and dielectric-dependent PBE0 edges for the vibrating glass. The channel is two mirrored halves, whose backs are capped with hydrogen and face each other across a gap.", "check_against_measurements": {"summary": "Barriers for holes were compared with 18 photoemission values from three groups, mostly of simple oxides on GaN. A change of insulator within one group's values was 0.63 eV off, against 1.03 eV for predicting no change, but among the metal oxides alone it was hardly better than predicting no change. Barriers for electrons failed the same check (1.6 eV off, no better than no change), and oxynitrides, the interface's own dipole and the other properties are unchecked.", "properties": {"barrier for holes": {"bar": "missed, with an error in a change of 0.63 eV, where 0.5 was allowed and predicting no change gives 1.03", "least_change_taken_as_resolved": "0.65 eV"}}, "failed": {"barrier for electrons": "an error in a change of 1.63 eV, against a bar of 0.50 and 1.60 for predicting no change"}}, "known_limit": "Against 12 measured cases on GaN and SiC, ten of this method's conduction edges were within about 0.8 eV, as often high as low. MgO's was about 3 eV too low, and that of an oxide of Al and Ti 1.5 eV too high. So a change in the barrier for electrons between insulators was no better than predicting none. Where our DFT code holds a lanthanide's 4f shell in the core, it uses pslibrary's PAW files with an added f projector. That projector was set by agreement with VASP, so a repeat in VASP isn't wholly independent.", "caveats": ["The learned potential treated Tb as Y. DFT has Tb with its 4f shell in the core, so the edges leave out any 4f levels.", "By our own rule, a cell is partly crystallised if its cations' strongest Bragg peak is over half a perfect crystal's. Glassy ones have 0.15 to 0.4 of it, and some lie between.", "The hybrid's gaps of these glasses can miss those of real films by about 2 eV either way. Silica's is 9.9 eV against a measured 8.9 (Afanas'ev and Stesmans, 2000), and MgO's barriers on GaN are 2.3 eV for holes and 0.1 for electrons, against a measured 1.2 and 2.8 (Supardan and colleagues, 2019)."], "quench_ps": 13.8, "partly_crystallised": false, "strongest_bragg_peak_of_the_cations": 0.207, "barriers_ev": {"electrons": -0.322, "holes": 1.89}, "r2scan_gap_at_one_k_point_ev": 1.668, "largest_force_left_ev_angstrom": 0.069, "structure_from_learned_potential": {"lattice_angstrom": [[9.228, 5.328, 0.0], [-9.228, 5.328, 0.0], [0.0, 0.0, 45.856]], "sites_fractional": [["Si", 0.995, 0.5045, 0.5978], ["Si", 0.1636, 0.8376, 0.5983], ["Si", 0.9964, 0.0036, 0.5976], ["Si", 0.1685, 0.3409, 0.5989], ["Si", 0.3322, 0.6686, 0.5977], ["Si", 0.3351, 0.1702, 0.5992], ["Si", 0.4986, 0.5059, 0.5972], ["Si", 0.6648, 0.8354, 0.5961], ["Si", 0.4981, 0.0046, 0.5977], ["Si", 0.6648, 0.3361, 0.5976], ["Si", 0.829, 0.6684, 0.5973], ["Si", 0.8297, 0.168, 0.5969], ["C", 0.1649, 0.6701, 0.5849], ["C", 0.3311, 0.0027, 0.5842], ["C", 0.1669, 0.1705, 0.5858], ["C", 0.3322, 0.5033, 0.5832], ["C", 0.4982, 0.8371, 0.5844], ["C", 0.4988, 0.3369, 0.5846], ["C", 0.6653, 0.6698, 0.583], ["C", 0.8313, 0.0025, 0.5829], ["C", 0.6647, 0.17, 0.5838], ["C", 0.8293, 0.5023, 0.5833], ["C", 0.9968, 0.836, 0.5844], ["C", 0.9988, 0.3368, 0.5851], ["Si", 0.1664, 0.6673, 0.5432], ["Si", 0.3328, 0.0005, 0.543], ["Si", 0.1671, 0.1675, 0.5435], ["Si", 0.3329, 0.5003, 0.5426], ["Si", 0.4995, 0.834, 0.5429], ["Si", 0.4996, 0.3337, 0.5431], ["Si", 0.6665, 0.667, 0.5423], ["Si", 0.8331, 0.0003, 0.5423], ["Si", 0.6662, 0.1673, 0.5426], ["Si", 0.8323, 0.5002, 0.5425], ["Si", 0.9994, 0.8337, 0.5429], ["Si", 0.0001, 0.3341, 0.5432], ["C", 0.1667, 0.5, 0.5291], ["C", 0.3333, 0.8333, 0.5291], ["C", 0.1667, 1.0, 0.5291], ["C", 0.3333, 0.3333, 0.5291], ["C", 0.5, 0.6667, 0.5291], ["C", 0.5, 0.1667, 0.5291], ["C", 0.6667, 0.5, 0.5291], ["C", 0.8333, 0.8333, 0.5291], ["C", 0.6667, 1.0, 0.5291], ["C", 0.8333, 0.3333, 0.5291], ["C", 0.0, 0.6667, 0.5291], ["C", 0.0, 0.1667, 0.5291], ["Si", 0.1667, 0.5, 0.4878], ["Si", 0.3333, 0.8333, 0.4878], ["Si", 0.1667, 1.0, 0.4878], ["Si", 0.3333, 0.3333, 0.4878], ["Si", 0.5, 0.6667, 0.4878], ["Si", 0.5, 0.1667, 0.4878], ["Si", 0.6667, 0.5, 0.4878], ["Si", 0.8333, 0.8333, 0.4878], ["Si", 0.6667, 1.0, 0.4878], ["Si", 0.8333, 0.3333, 0.4878], ["Si", 0.0, 0.6667, 0.4878], ["Si", 0.0, 0.1667, 0.4878], ["C", 0.1667, 0.6667, 0.474], ["C", 0.3333, 0.0, 0.474], ["C", 0.1667, 0.1667, 0.474], ["C", 0.3333, 0.5, 0.474], ["C", 0.5, 0.8333, 0.474], ["C", 0.5, 0.3333, 0.474], ["C", 0.6667, 0.6667, 0.474], ["C", 0.8333, 0.0, 0.474], ["C", 0.6667, 0.1667, 0.474], ["C", 0.8333, 0.5, 0.474], ["C", 0.0, 0.8333, 0.474], ["C", 0.0, 0.3333, 0.474], ["Si", 0.1667, 0.6667, 0.4329], ["Si", 0.3333, 0.0, 0.4329], ["Si", 0.1667, 0.1667, 0.4329], ["Si", 0.3333, 0.5, 0.4329], ["Si", 0.5, 0.8333, 0.4329], ["Si", 0.5, 0.3333, 0.4329], ["Si", 0.6667, 0.6667, 0.4329], ["Si", 0.8333, 0.0, 0.4329], ["Si", 0.6667, 0.1667, 0.4329], ["Si", 0.8333, 0.5, 0.4329], ["Si", 0.0, 0.8333, 0.4329], ["Si", 0.0, 0.3333, 0.4329], ["C", 1.0, 0.5, 0.4193], ["C", 0.1667, 0.8333, 0.4193], ["C", 0.0, 0.0, 0.4193], ["C", 0.1667, 0.3333, 0.4193], ["C", 0.3333, 0.6667, 0.4193], ["C", 0.3333, 0.1667, 0.4193], ["C", 0.5, 0.5, 0.4193], ["C", 0.6667, 0.8333, 0.4193], ["C", 0.5, 1.0, 0.4193], ["C", 0.6667, 0.3333, 0.4193], ["C", 0.8333, 0.6667, 0.4193], ["C", 0.8333, 0.1667, 0.4193], ["Si", 1.0, 0.5, 0.378], ["Si", 0.1667, 0.8333, 0.378], ["Si", 0.0, 0.0, 0.378], ["Si", 0.1667, 0.3333, 0.378], ["Si", 0.3333, 0.6667, 0.378], ["Si", 0.3333, 0.1667, 0.378], ["Si", 0.5, 0.5, 0.378], ["Si", 0.6667, 0.8333, 0.378], ["Si", 0.5, 1.0, 0.378], ["Si", 0.6667, 0.3333, 0.378], ["Si", 0.8333, 0.6667, 0.378], ["Si", 0.8333, 0.1667, 0.378], ["C", 0.1667, 0.6667, 0.3642], ["C", 0.3333, 0.0, 0.3642], ["C", 0.1667, 0.1667, 0.3642], ["C", 0.3333, 0.5, 0.3642], ["C", 0.5, 0.8333, 0.3642], ["C", 0.5, 0.3333, 0.3642], ["C", 0.6667, 0.6667, 0.3642], ["C", 0.8333, 0.0, 0.3642], ["C", 0.6667, 0.1667, 0.3642], ["C", 0.8333, 0.5, 0.3642], ["C", 0.0, 0.8333, 0.3642], ["C", 0.0, 0.3333, 0.3642], ["H", 0.1667, 0.6667, 0.3409], ["H", 0.3333, 0.0, 0.3409], ["H", 0.1667, 0.1667, 0.3409], ["H", 0.3333, 0.5, 0.3409], ["H", 0.5, 0.8333, 0.3409], ["H", 0.5, 0.3333, 0.3409], ["H", 0.6667, 0.6667, 0.3409], ["H", 0.8333, 0.0, 0.3409], ["H", 0.6667, 0.1667, 0.3409], ["H", 0.8333, 0.5, 0.3409], ["H", 0.0, 0.8333, 0.3409], ["H", 0.0, 0.3333, 0.3409], ["Si", 0.0037, 0.5057, 0.0011], ["Si", 0.17, 0.8383, 0.9993], ["Si", 0.9996, 0.0031, 0.0], ["Si", 0.1673, 0.3366, 0.9996], ["Si", 0.3348, 0.6692, 0.9989], ["Si", 0.3311, 0.1658, 0.0006], ["Si", 0.5054, 0.5013, 0.9987], ["Si", 0.6717, 0.8382, 0.9977], ["Si", 0.5004, 0.0035, 0.9998], ["Si", 0.6705, 0.3352, 0.0008], ["Si", 0.836, 0.668, 0.0008], ["Si", 0.8334, 0.1723, 0.0005], ["C", 0.1709, 0.6722, 0.0137], ["C", 0.3341, 0.0017, 0.0144], ["C", 0.1656, 0.1696, 0.0138], ["C", 0.3374, 0.5026, 0.0124], ["C", 0.503, 0.8348, 0.0123], ["C", 0.5013, 0.3341, 0.0131], ["C", 0.6689, 0.6704, 0.0129], ["C", 0.8337, 0.0036, 0.013], ["C", 0.6669, 0.1688, 0.0144], ["C", 0.8356, 0.5023, 0.0146], ["C", 0.0015, 0.8361, 0.0134], ["C", 0.0019, 0.3369, 0.0141], ["Si", 0.1678, 0.6681, 0.0548], ["Si", 0.3333, 1.0, 0.055], ["Si", 0.1662, 0.1672, 0.0548], ["Si", 0.3343, 0.5005, 0.0542], ["Si", 0.5006, 0.8332, 0.0541], ["Si", 0.5001, 0.3334, 0.0546], ["Si", 0.6666, 0.6676, 0.0544], ["Si", 0.8331, 0.0003, 0.0545], ["Si", 0.6665, 0.167, 0.0551], ["Si", 0.8337, 0.5003, 0.0553], ["Si", 0.0005, 0.8339, 0.0547], ["Si", 0.0004, 0.3337, 0.055], ["C", 0.1667, 0.5, 0.0685], ["C", 0.3333, 0.8333, 0.0685], ["C", 0.1667, 1.0, 0.0685], ["C", 0.3333, 0.3333, 0.0685], ["C", 0.5, 0.6667, 0.0685], ["C", 0.5, 0.1667, 0.0685], ["C", 0.6667, 0.5, 0.0685], ["C", 0.8333, 0.8333, 0.0685], ["C", 0.6667, 1.0, 0.0685], ["C", 0.8333, 0.3333, 0.0685], ["C", 0.0, 0.6667, 0.0685], ["C", 0.0, 0.1667, 0.0685], ["Si", 0.1667, 0.5, 0.1098], ["Si", 0.3333, 0.8333, 0.1098], ["Si", 0.1667, 1.0, 0.1098], ["Si", 0.3333, 0.3333, 0.1098], ["Si", 0.5, 0.6667, 0.1098], ["Si", 0.5, 0.1667, 0.1098], ["Si", 0.6667, 0.5, 0.1098], ["Si", 0.8333, 0.8333, 0.1098], ["Si", 0.6667, 1.0, 0.1098], ["Si", 0.8333, 0.3333, 0.1098], ["Si", 0.0, 0.6667, 0.1098], ["Si", 0.0, 0.1667, 0.1098], ["C", 0.1667, 0.6667, 0.1236], ["C", 0.3333, 0.0, 0.1236], ["C", 0.1667, 0.1667, 0.1236], ["C", 0.3333, 0.5, 0.1236], ["C", 0.5, 0.8333, 0.1236], ["C", 0.5, 0.3333, 0.1236], ["C", 0.6667, 0.6667, 0.1236], ["C", 0.8333, 0.0, 0.1236], ["C", 0.6667, 0.1667, 0.1236], ["C", 0.8333, 0.5, 0.1236], ["C", 0.0, 0.8333, 0.1236], ["C", 0.0, 0.3333, 0.1236], ["Si", 0.1667, 0.6667, 0.1647], ["Si", 0.3333, 0.0, 0.1647], ["Si", 0.1667, 0.1667, 0.1647], ["Si", 0.3333, 0.5, 0.1647], ["Si", 0.5, 0.8333, 0.1647], ["Si", 0.5, 0.3333, 0.1647], ["Si", 0.6667, 0.6667, 0.1647], ["Si", 0.8333, 0.0, 0.1647], ["Si", 0.6667, 0.1667, 0.1647], ["Si", 0.8333, 0.5, 0.1647], ["Si", 0.0, 0.8333, 0.1647], ["Si", 0.0, 0.3333, 0.1647], ["C", 1.0, 0.5, 0.1783], ["C", 0.1667, 0.8333, 0.1783], ["C", 0.0, 0.0, 0.1783], ["C", 0.1667, 0.3333, 0.1783], ["C", 0.3333, 0.6667, 0.1783], ["C", 0.3333, 0.1667, 0.1783], ["C", 0.5, 0.5, 0.1783], ["C", 0.6667, 0.8333, 0.1783], ["C", 0.5, 1.0, 0.1783], ["C", 0.6667, 0.3333, 0.1783], ["C", 0.8333, 0.6667, 0.1783], ["C", 0.8333, 0.1667, 0.1783], ["Si", 1.0, 0.5, 0.2196], ["Si", 0.1667, 0.8333, 0.2196], ["Si", 0.0, 0.0, 0.2196], ["Si", 0.1667, 0.3333, 0.2196], ["Si", 0.3333, 0.6667, 0.2196], ["Si", 0.3333, 0.1667, 0.2196], ["Si", 0.5, 0.5, 0.2196], ["Si", 0.6667, 0.8333, 0.2196], ["Si", 0.5, 1.0, 0.2196], ["Si", 0.6667, 0.3333, 0.2196], ["Si", 0.8333, 0.6667, 0.2196], ["Si", 0.8333, 0.1667, 0.2196], ["C", 0.1667, 0.6667, 0.2334], ["C", 0.3333, 0.0, 0.2334], ["C", 0.1667, 0.1667, 0.2334], ["C", 0.3333, 0.5, 0.2334], ["C", 0.5, 0.8333, 0.2334], ["C", 0.5, 0.3333, 0.2334], ["C", 0.6667, 0.6667, 0.2334], ["C", 0.8333, 0.0, 0.2334], ["C", 0.6667, 0.1667, 0.2334], ["C", 0.8333, 0.5, 0.2334], ["C", 0.0, 0.8333, 0.2334], ["C", 0.0, 0.3333, 0.2334], ["H", 0.1667, 0.6667, 0.2567], ["H", 0.3333, 0.0, 0.2567], ["H", 0.1667, 0.1667, 0.2567], ["H", 0.3333, 0.5, 0.2567], ["H", 0.5, 0.8333, 0.2567], ["H", 0.5, 0.3333, 0.2567], ["H", 0.6667, 0.6667, 0.2567], ["H", 0.8333, 0.0, 0.2567], ["H", 0.6667, 0.1667, 0.2567], ["H", 0.8333, 0.5, 0.2567], ["H", 0.0, 0.8333, 0.2567], ["H", 0.0, 0.3333, 0.2567], ["O", 0.7166, 0.7064, 0.845], ["O", 0.9977, 0.3474, 0.717], ["Ti", 0.1882, 0.0885, 0.8204], ["O", 0.8285, 0.6527, 0.965], ["O", 0.7315, 0.8988, 0.7865], ["Ti", 0.3677, 0.2479, 0.7681], ["O", 0.531, 0.4984, 0.9629], ["Ti", 0.7491, 0.0743, 0.8821], ["O", 0.8601, 0.2564, 0.8697], ["O", 0.5943, 0.1097, 0.8007], ["O", 0.8584, 0.1002, 0.6896], ["O", 0.6819, 0.1131, 0.7404], ["O", 0.7857, 0.8408, 0.6804], ["O", 0.6667, 0.3353, 0.6344], ["Ti", 0.9255, 0.9857, 0.7089], ["O", 0.4733, 0.6717, 0.7821], ["O", 0.816, 0.1462, 0.6324], ["O", 0.0396, 0.0157, 0.7929], ["O", 0.9782, 0.656, 0.7465], ["O", 0.9952, 0.7278, 0.8124], ["Ti", 0.1679, 0.346, 0.7263], ["O", 0.1227, 0.5513, 0.8576], ["Ti", 0.1489, 0.4911, 0.9432], ["O", 0.3805, 0.8226, 0.834], ["O", 0.8248, 0.1864, 0.9652], ["O", 0.3124, 0.2665, 0.8054], ["Ti", 0.6152, 0.6522, 0.8789], ["O", 0.3308, 0.8481, 0.7538], ["Ti", 0.6555, 0.73, 0.7578], ["Ti", 0.3777, 0.7053, 0.752], ["O", 0.5393, 0.7615, 0.7312], ["Ti", 0.6344, 0.3589, 0.8743], ["O", 0.2917, 1.0, 0.8131], ["O", 0.6608, 0.1059, 0.9141], ["O", 0.8128, 0.656, 0.6334], ["Ti", 0.7889, 0.2304, 0.709], ["O", 0.2597, 0.365, 0.6931], ["Ti", 0.1429, 0.8771, 0.6726], ["O", 0.9969, 0.9984, 0.964], ["O", 0.0343, 0.1455, 0.7377], ["O", 0.3035, 0.1477, 0.9659], ["Ti", 0.0535, 0.3949, 0.8815], ["Ti", 0.3059, 0.7005, 0.8681], ["O", 0.8709, 0.4247, 0.6867], ["O", 0.2106, 0.5455, 0.7384], ["O", 0.519, 0.1755, 0.8579], ["Ti", 0.4792, 0.0321, 0.8317], ["O", 0.786, 0.3708, 0.7386], ["Ti", 0.7355, 0.246, 0.7757], ["Tb", 0.4551, 0.0721, 0.7283], ["O", 0.6806, 0.5287, 0.679], ["O", 0.2238, 0.5399, 0.9071], ["Ti", 0.8158, 0.6064, 0.8184], ["O", 0.9784, 0.0066, 0.6334], ["Ti", 0.1585, 0.0003, 0.9436], ["Ti", 0.0572, 0.5479, 0.7074], ["O", 0.6839, 0.8469, 0.9613], ["Ti", 0.7775, 0.2721, 0.9359], ["O", 0.7946, 0.4397, 0.7912], ["Ti", 0.0883, 0.0976, 0.8901], ["Ti", 0.8176, 0.875, 0.9269], ["Ti", 0.6543, 0.6628, 0.6604], ["O", 0.9639, 0.3676, 0.9205], ["Ti", 0.8167, 0.491, 0.6556], ["O", 0.3367, 0.9841, 0.684], ["O", 0.4569, 0.6574, 0.8636], ["O", 0.5021, 0.5265, 0.6324], ["O", 0.1019, 0.0312, 0.8552], ["O", 0.7265, 0.6668, 0.915], ["O", 0.3573, 0.1726, 0.6349], ["O", 0.3235, 0.6628, 0.9627], ["O", 0.4831, 0.595, 0.6824], ["O", 0.8435, 0.8797, 0.7422], ["Tb", 0.5769, 0.7931, 0.8232], ["O", 0.9938, 0.8996, 0.9151], ["O", 0.264, 0.0687, 0.7521], ["O", 0.688, 0.3486, 0.9649], ["O", 0.7325, 0.6396, 0.7845], ["O", 0.5363, 0.4545, 0.8803], ["O", 0.1885, 0.5679, 0.6819], ["O", 0.3362, 0.6617, 0.6332], ["O", 0.0157, 0.5163, 0.9658], ["O", 0.5003, 0.0235, 0.6334], ["O", 0.5372, 0.2595, 0.762], ["O", 0.073, 0.9825, 0.6917], ["O", 0.1313, 0.2806, 0.878], ["O", 0.6429, 0.5644, 0.7344], ["Ti", 0.9058, 0.0463, 0.7728], ["Ti", 0.4843, 0.4402, 0.7068], ["O", 0.8948, 0.0543, 0.9031], ["O", 0.8808, 0.2006, 0.7825], ["O", 0.2387, 0.1223, 0.9119], ["O", 0.167, 0.3532, 0.9638], ["O", 0.1854, 0.3651, 0.6343], ["Ti", 0.4759, 0.1374, 0.6597], ["Tb", 0.489, 0.8595, 0.9326], ["Tb", 0.1337, 0.8481, 0.7739], ["O", 0.6231, 0.1615, 0.6875], ["O", 0.1548, 0.8486, 0.6336], ["O", 0.3487, 0.8289, 0.8958], ["O", 0.1708, 0.8537, 0.9636], ["O", 0.6416, 0.9928, 0.8495], ["O", 0.7702, 0.4788, 0.8501], ["Ti", 0.6867, 0.5181, 0.9417], ["O", 0.9697, 0.5105, 0.6327], ["O", 0.4623, 0.2723, 0.6978], ["O", 0.6541, 0.8405, 0.9019], ["O", 0.7118, 0.3919, 0.9129], ["Ti", 0.7907, 0.5307, 0.7548], ["Ti", 0.3012, 0.5164, 0.6593], ["Ti", 0.8252, 0.0017, 0.6523], ["O", 0.4994, 0.0055, 0.965], ["O", 0.3543, 0.3811, 0.7436], ["O", 0.6732, 0.8355, 0.6323], ["O", 0.0434, 0.7037, 0.6886]]}, "structure_after_r2scan": {"lattice_angstrom": [[9.228, 5.328, 0.0], [-9.228, 5.328, 0.0], [0.0, 0.0, 45.856]], "sites_fractional": [["Si", 0.996, 0.501, 0.5978], ["Si", 0.1643, 0.8336, 0.5987], ["Si", 0.9973, 0.0004, 0.5976], ["Si", 0.1695, 0.3358, 0.5979], ["Si", 0.3331, 0.6648, 0.5975], ["Si", 0.336, 0.1662, 0.5993], ["Si", 0.4987, 0.5019, 0.5969], ["Si", 0.6655, 0.8319, 0.5963], ["Si", 0.499, 0.0009, 0.5978], ["Si", 0.665, 0.3315, 0.5973], ["Si", 0.8295, 0.6639, 0.5972], ["Si", 0.8307, 0.1642, 0.5971], ["C", 0.1657, 0.6671, 0.585], ["C", 0.3315, 0.9989, 0.5845], ["C", 0.1678, 0.1664, 0.5855], ["C", 0.3328, 0.4999, 0.5828], ["C", 0.4991, 0.834, 0.5845], ["C", 0.4993, 0.3337, 0.5846], ["C", 0.6658, 0.6665, 0.5832], ["C", 0.8319, 0.9993, 0.5829], ["C", 0.6656, 0.1665, 0.5838], ["C", 0.8299, 0.4985, 0.5833], ["C", 0.9976, 0.8326, 0.5848], ["C", 0.9995, 0.3336, 0.5852], ["Si", 0.1665, 0.6668, 0.5432], ["Si", 0.3328, 0.9997, 0.5431], ["Si", 0.1673, 0.1665, 0.5434], ["Si", 0.3331, 0.4998, 0.5424], ["Si", 0.4997, 0.8335, 0.5429], ["Si", 0.4997, 0.3332, 0.543], ["Si", 0.6666, 0.6665, 0.5424], ["Si", 0.8331, 0.9997, 0.5423], ["Si", 0.6664, 0.1667, 0.5426], ["Si", 0.8323, 0.4995, 0.5425], ["Si", 0.9995, 0.8331, 0.5431], ["Si", 0.0, 0.3335, 0.5432], ["C", 0.1667, 0.5, 0.5291], ["C", 0.3333, 0.8333, 0.5291], ["C", 0.1667, 1.0, 0.5291], ["C", 0.3333, 0.3333, 0.5291], ["C", 0.5, 0.6667, 0.5291], ["C", 0.5, 0.1667, 0.5291], ["C", 0.6667, 0.5, 0.5291], ["C", 0.8333, 0.8333, 0.5291], ["C", 0.6667, 1.0, 0.5291], ["C", 0.8333, 0.3333, 0.5291], ["C", 0.0, 0.6667, 0.5291], ["C", 0.0, 0.1667, 0.5291], ["Si", 0.1667, 0.5, 0.4878], ["Si", 0.3333, 0.8333, 0.4878], ["Si", 0.1667, 1.0, 0.4878], ["Si", 0.3333, 0.3333, 0.4878], ["Si", 0.5, 0.6667, 0.4878], ["Si", 0.5, 0.1667, 0.4878], ["Si", 0.6667, 0.5, 0.4878], ["Si", 0.8333, 0.8333, 0.4878], ["Si", 0.6667, 1.0, 0.4878], ["Si", 0.8333, 0.3333, 0.4878], ["Si", 0.0, 0.6667, 0.4878], ["Si", 0.0, 0.1667, 0.4878], ["C", 0.1667, 0.6667, 0.474], ["C", 0.3333, 0.0, 0.474], ["C", 0.1667, 0.1667, 0.474], ["C", 0.3333, 0.5, 0.474], ["C", 0.5, 0.8333, 0.474], ["C", 0.5, 0.3333, 0.474], ["C", 0.6667, 0.6667, 0.474], ["C", 0.8333, 0.0, 0.474], ["C", 0.6667, 0.1667, 0.474], ["C", 0.8333, 0.5, 0.474], ["C", 0.0, 0.8333, 0.474], ["C", 0.0, 0.3333, 0.474], ["Si", 0.1667, 0.6667, 0.4329], ["Si", 0.3333, 0.0, 0.4329], ["Si", 0.1667, 0.1667, 0.4329], ["Si", 0.3333, 0.5, 0.4329], ["Si", 0.5, 0.8333, 0.4329], ["Si", 0.5, 0.3333, 0.4329], ["Si", 0.6667, 0.6667, 0.4329], ["Si", 0.8333, 0.0, 0.4329], ["Si", 0.6667, 0.1667, 0.4329], ["Si", 0.8333, 0.5, 0.4329], ["Si", 0.0, 0.8333, 0.4329], ["Si", 0.0, 0.3333, 0.4329], ["C", 1.0, 0.5, 0.4193], ["C", 0.1667, 0.8333, 0.4193], ["C", 0.0, 0.0, 0.4193], ["C", 0.1667, 0.3333, 0.4193], ["C", 0.3333, 0.6667, 0.4193], ["C", 0.3333, 0.1667, 0.4193], ["C", 0.5, 0.5, 0.4193], ["C", 0.6667, 0.8333, 0.4193], ["C", 0.5, 1.0, 0.4193], ["C", 0.6667, 0.3333, 0.4193], ["C", 0.8333, 0.6667, 0.4193], ["C", 0.8333, 0.1667, 0.4193], ["Si", 1.0, 0.5, 0.378], ["Si", 0.1667, 0.8333, 0.378], ["Si", 0.0, 0.0, 0.378], ["Si", 0.1667, 0.3333, 0.378], ["Si", 0.3333, 0.6667, 0.378], ["Si", 0.3333, 0.1667, 0.378], ["Si", 0.5, 0.5, 0.378], ["Si", 0.6667, 0.8333, 0.378], ["Si", 0.5, 1.0, 0.378], ["Si", 0.6667, 0.3333, 0.378], ["Si", 0.8333, 0.6667, 0.378], ["Si", 0.8333, 0.1667, 0.378], ["C", 0.1667, 0.6667, 0.3642], ["C", 0.3333, 0.0, 0.3642], ["C", 0.1667, 0.1667, 0.3642], ["C", 0.3333, 0.5, 0.3642], ["C", 0.5, 0.8333, 0.3642], ["C", 0.5, 0.3333, 0.3642], ["C", 0.6667, 0.6667, 0.3642], ["C", 0.8333, 0.0, 0.3642], ["C", 0.6667, 0.1667, 0.3642], ["C", 0.8333, 0.5, 0.3642], ["C", 0.0, 0.8333, 0.3642], ["C", 0.0, 0.3333, 0.3642], ["H", 0.1667, 0.6667, 0.3409], ["H", 0.3333, 0.0, 0.3409], ["H", 0.1667, 0.1667, 0.3409], ["H", 0.3333, 0.5, 0.3409], ["H", 0.5, 0.8333, 0.3409], ["H", 0.5, 0.3333, 0.3409], ["H", 0.6667, 0.6667, 0.3409], ["H", 0.8333, 0.0, 0.3409], ["H", 0.6667, 0.1667, 0.3409], ["H", 0.8333, 0.5, 0.3409], ["H", 0.0, 0.8333, 0.3409], ["H", 0.0, 0.3333, 0.3409], ["Si", 0.0026, 0.5025, 0.0012], ["Si", 0.169, 0.8347, 0.9998], ["Si", 0.9992, 0.9999, 0.0001], ["Si", 0.1663, 0.3338, 0.9998], ["Si", 0.3333, 0.6659, 0.9991], ["Si", 0.3302, 0.1628, 0.0006], ["Si", 0.5042, 0.4978, 0.9991], ["Si", 0.6706, 0.8345, 0.9978], ["Si", 0.4998, 0.0007, 0.9994], ["Si", 0.6701, 0.3319, 0.0013], ["Si", 0.8347, 0.6647, 0.001], ["Si", 0.8327, 0.1688, 0.0007], ["C", 0.1696, 0.6689, 0.0138], ["C", 0.334, 0.9993, 0.0142], ["C", 0.1651, 0.1672, 0.0137], ["C", 0.3366, 0.4999, 0.0124], ["C", 0.502, 0.8323, 0.0121], ["C", 0.5004, 0.3308, 0.0131], ["C", 0.6679, 0.6674, 0.0129], ["C", 0.8333, 0.0006, 0.0128], ["C", 0.6662, 0.1655, 0.0144], ["C", 0.835, 0.4999, 0.0146], ["C", 0.0007, 0.8332, 0.0135], ["C", 0.0009, 0.3341, 0.0141], ["Si", 0.1676, 0.6676, 0.0548], ["Si", 0.3335, 0.9996, 0.0549], ["Si", 0.1659, 0.1668, 0.0548], ["Si", 0.3343, 0.5001, 0.0543], ["Si", 0.5004, 0.8328, 0.0541], ["Si", 0.4998, 0.3326, 0.0547], ["Si", 0.6664, 0.667, 0.0545], ["Si", 0.833, 0.9998, 0.0545], ["Si", 0.6662, 0.1663, 0.0551], ["Si", 0.8338, 0.4999, 0.0553], ["Si", 0.0002, 0.8332, 0.0548], ["Si", 0.0, 0.3332, 0.055], ["C", 0.1667, 0.5, 0.0685], ["C", 0.3333, 0.8333, 0.0685], ["C", 0.1667, 1.0, 0.0685], ["C", 0.3333, 0.3333, 0.0685], ["C", 0.5, 0.6667, 0.0685], ["C", 0.5, 0.1667, 0.0685], ["C", 0.6667, 0.5, 0.0685], ["C", 0.8333, 0.8333, 0.0685], ["C", 0.6667, 1.0, 0.0685], ["C", 0.8333, 0.3333, 0.0685], ["C", 0.0, 0.6667, 0.0685], ["C", 0.0, 0.1667, 0.0685], ["Si", 0.1667, 0.5, 0.1098], ["Si", 0.3333, 0.8333, 0.1098], ["Si", 0.1667, 1.0, 0.1098], ["Si", 0.3333, 0.3333, 0.1098], ["Si", 0.5, 0.6667, 0.1098], ["Si", 0.5, 0.1667, 0.1098], ["Si", 0.6667, 0.5, 0.1098], ["Si", 0.8333, 0.8333, 0.1098], ["Si", 0.6667, 1.0, 0.1098], ["Si", 0.8333, 0.3333, 0.1098], ["Si", 0.0, 0.6667, 0.1098], ["Si", 0.0, 0.1667, 0.1098], ["C", 0.1667, 0.6667, 0.1236], ["C", 0.3333, 0.0, 0.1236], ["C", 0.1667, 0.1667, 0.1236], ["C", 0.3333, 0.5, 0.1236], ["C", 0.5, 0.8333, 0.1236], ["C", 0.5, 0.3333, 0.1236], ["C", 0.6667, 0.6667, 0.1236], ["C", 0.8333, 0.0, 0.1236], ["C", 0.6667, 0.1667, 0.1236], ["C", 0.8333, 0.5, 0.1236], ["C", 0.0, 0.8333, 0.1236], ["C", 0.0, 0.3333, 0.1236], ["Si", 0.1667, 0.6667, 0.1647], ["Si", 0.3333, 0.0, 0.1647], ["Si", 0.1667, 0.1667, 0.1647], ["Si", 0.3333, 0.5, 0.1647], ["Si", 0.5, 0.8333, 0.1647], ["Si", 0.5, 0.3333, 0.1647], ["Si", 0.6667, 0.6667, 0.1647], ["Si", 0.8333, 0.0, 0.1647], ["Si", 0.6667, 0.1667, 0.1647], ["Si", 0.8333, 0.5, 0.1647], ["Si", 0.0, 0.8333, 0.1647], ["Si", 0.0, 0.3333, 0.1647], ["C", 1.0, 0.5, 0.1783], ["C", 0.1667, 0.8333, 0.1783], ["C", 0.0, 0.0, 0.1783], ["C", 0.1667, 0.3333, 0.1783], ["C", 0.3333, 0.6667, 0.1783], ["C", 0.3333, 0.1667, 0.1783], ["C", 0.5, 0.5, 0.1783], ["C", 0.6667, 0.8333, 0.1783], ["C", 0.5, 1.0, 0.1783], ["C", 0.6667, 0.3333, 0.1783], ["C", 0.8333, 0.6667, 0.1783], ["C", 0.8333, 0.1667, 0.1783], ["Si", 1.0, 0.5, 0.2196], ["Si", 0.1667, 0.8333, 0.2196], ["Si", 0.0, 0.0, 0.2196], ["Si", 0.1667, 0.3333, 0.2196], ["Si", 0.3333, 0.6667, 0.2196], ["Si", 0.3333, 0.1667, 0.2196], ["Si", 0.5, 0.5, 0.2196], ["Si", 0.6667, 0.8333, 0.2196], ["Si", 0.5, 1.0, 0.2196], ["Si", 0.6667, 0.3333, 0.2196], ["Si", 0.8333, 0.6667, 0.2196], ["Si", 0.8333, 0.1667, 0.2196], ["C", 0.1667, 0.6667, 0.2334], ["C", 0.3333, 0.0, 0.2334], ["C", 0.1667, 0.1667, 0.2334], ["C", 0.3333, 0.5, 0.2334], ["C", 0.5, 0.8333, 0.2334], ["C", 0.5, 0.3333, 0.2334], ["C", 0.6667, 0.6667, 0.2334], ["C", 0.8333, 0.0, 0.2334], ["C", 0.6667, 0.1667, 0.2334], ["C", 0.8333, 0.5, 0.2334], ["C", 0.0, 0.8333, 0.2334], ["C", 0.0, 0.3333, 0.2334], ["H", 0.1667, 0.6667, 0.2567], ["H", 0.3333, 0.0, 0.2567], ["H", 0.1667, 0.1667, 0.2567], ["H", 0.3333, 0.5, 0.2567], ["H", 0.5, 0.8333, 0.2567], ["H", 0.5, 0.3333, 0.2567], ["H", 0.6667, 0.6667, 0.2567], ["H", 0.8333, 0.0, 0.2567], ["H", 0.6667, 0.1667, 0.2567], ["H", 0.8333, 0.5, 0.2567], ["H", 0.0, 0.8333, 0.2567], ["H", 0.0, 0.3333, 0.2567], ["O", 0.7116, 0.6836, 0.8459], ["O", 0.0043, 0.3287, 0.7153], ["Ti", 0.19, 0.0717, 0.8209], ["O", 0.8256, 0.648, 0.965], ["O", 0.7362, 0.8763, 0.7873], ["Ti", 0.3718, 0.2293, 0.768], ["O", 0.5285, 0.4913, 0.9632], ["Ti", 0.7479, 0.0563, 0.8825], ["O", 0.8652, 0.2333, 0.869], ["O", 0.5906, 0.0876, 0.8003], ["O", 0.8614, 0.0848, 0.6899], ["O", 0.686, 0.0956, 0.7405], ["O", 0.79, 0.8288, 0.6801], ["O", 0.6658, 0.326, 0.6343], ["Ti", 0.9289, 0.9696, 0.7087], ["O", 0.473, 0.6499, 0.782], ["O", 0.819, 0.1416, 0.6326], ["O", 0.0458, 0.9943, 0.7922], ["O", 0.9631, 0.6448, 0.7508], ["O", 0.9878, 0.7025, 0.8144], ["Ti", 0.1728, 0.3254, 0.725], ["O", 0.1209, 0.5301, 0.8569], ["Ti", 0.1469, 0.4863, 0.9436], ["O", 0.3779, 0.7997, 0.8335], ["O", 0.8242, 0.1793, 0.9652], ["O", 0.3165, 0.2477, 0.8052], ["Ti", 0.6103, 0.633, 0.8798], ["O", 0.3343, 0.8288, 0.7547], ["Ti", 0.6573, 0.7115, 0.7588], ["Ti", 0.3805, 0.6863, 0.752], ["O", 0.5434, 0.7481, 0.7319], ["Ti", 0.6222, 0.3368, 0.8756], ["O", 0.2877, 0.9775, 0.8148], ["O", 0.6619, 0.0962, 0.9134], ["O", 0.8115, 0.6454, 0.6333], ["Ti", 0.7948, 0.2214, 0.71], ["O", 0.2685, 0.3511, 0.6921], ["Ti", 0.1572, 0.8703, 0.6736], ["O", 0.998, 0.9923, 0.9639], ["O", 0.0386, 0.1262, 0.7374], ["O", 0.3025, 0.1431, 0.9656], ["Ti", 0.0534, 0.3789, 0.882], ["Ti", 0.3018, 0.6818, 0.8687], ["O", 0.8802, 0.4223, 0.6868], ["O", 0.2182, 0.5292, 0.7358], ["O", 0.5125, 0.1531, 0.8583], ["Ti", 0.4815, 0.0103, 0.8328], ["O", 0.7973, 0.3547, 0.7398], ["Ti", 0.7375, 0.2243, 0.7765], ["Tb", 0.4591, 0.0495, 0.7288], ["O", 0.6904, 0.5235, 0.6793], ["O", 0.2217, 0.5332, 0.9071], ["Ti", 0.8089, 0.5807, 0.82], ["O", 0.9802, 0.0028, 0.6335], ["Ti", 0.1592, 0.9926, 0.9444], ["Ti", 0.0732, 0.5317, 0.7049], ["O", 0.6813, 0.8389, 0.9612], ["Ti", 0.7752, 0.262, 0.936], ["O", 0.7901, 0.4139, 0.7926], ["Ti", 0.0857, 0.0809, 0.8905], ["Ti", 0.8171, 0.8613, 0.9274], ["Ti", 0.6618, 0.6569, 0.6605], ["O", 0.9604, 0.3594, 0.9201], ["Ti", 0.8159, 0.478, 0.6556], ["O", 0.3486, 0.9803, 0.6839], ["O", 0.4527, 0.6388, 0.8645], ["O", 0.4999, 0.5183, 0.6325], ["O", 0.091, 0.0171, 0.8545], ["O", 0.7214, 0.6517, 0.915], ["O", 0.3606, 0.1663, 0.6349], ["O", 0.3209, 0.6569, 0.9627], ["O", 0.49, 0.5848, 0.6828], ["O", 0.8424, 0.8631, 0.742], ["Tb", 0.5745, 0.7705, 0.824], ["O", 0.9911, 0.8846, 0.9156], ["O", 0.2699, 0.05, 0.7524], ["O", 0.6884, 0.3435, 0.9652], ["O", 0.7208, 0.6117, 0.7864], ["O", 0.5258, 0.4337, 0.8804], ["O", 0.1895, 0.5424, 0.6781], ["O", 0.3418, 0.6543, 0.6328], ["O", 0.0134, 0.5104, 0.9656], ["O", 0.5042, 0.0178, 0.6335], ["O", 0.5432, 0.2455, 0.7606], ["O", 0.0778, 0.97, 0.691], ["O", 0.1359, 0.2679, 0.8803], ["O", 0.6416, 0.5471, 0.7353], ["Ti", 0.9089, 0.0242, 0.7728], ["Ti", 0.4878, 0.4281, 0.7066], ["O", 0.8945, 0.0417, 0.9044], ["O", 0.8833, 0.1771, 0.7827], ["O", 0.2382, 0.1015, 0.9108], ["O", 0.1646, 0.3491, 0.9639], ["O", 0.1912, 0.3527, 0.6333], ["Ti", 0.4839, 0.1364, 0.6595], ["Tb", 0.4879, 0.8496, 0.933], ["Tb", 0.1359, 0.8284, 0.7763], ["O", 0.633, 0.1558, 0.6875], ["O", 0.1558, 0.8379, 0.6344], ["O", 0.3514, 0.8193, 0.8946], ["O", 0.1699, 0.8461, 0.9638], ["O", 0.6377, 0.9746, 0.8492], ["O", 0.7616, 0.4523, 0.8515], ["Ti", 0.6832, 0.5067, 0.943], ["O", 0.9707, 0.5048, 0.6328], ["O", 0.4716, 0.2651, 0.6953], ["O", 0.6552, 0.829, 0.9013], ["O", 0.704, 0.377, 0.9133], ["Ti", 0.7837, 0.5076, 0.7567], ["Ti", 0.3163, 0.5038, 0.6565], ["Ti", 0.8277, 0.997, 0.6523], ["O", 0.5005, 0.0019, 0.9645], ["O", 0.3553, 0.36, 0.743], ["O", 0.675, 0.8294, 0.6326], ["O", 0.0832, 0.7094, 0.6945]]}, "definitions": "The barrier for holes is the channel's valence edge less the insulator's, and that for electrons is the insulator's conduction edge less the channel's. By our own rule, the glass's valence edge passes over one filled level for every 20 anions, which in oxides usually puts it 0.2 to 0.7 eV under the highest, and with nitrogen can put it further. Its conduction edge passes over up to as many empty levels that are spread over fewer than ten atoms.", "run_times": ["r²SCAN and HSE06 on the channel's crystal in our DFT code (8 atoms): 8 s on 16 vCPUs (Intel Xeon).", "melt, quench and vibrations of the glass with PET-MAD, 6 runs (106 atoms): 2,047 to 2,187 s each on 4 vCPUs (AMD EPYC).", "r²SCAN relaxation of the glass in our DFT code, 6 runs (106 atoms): 229 to 1,179 s each on 16 vCPUs (AMD EPYC, Intel Xeon).", "levels of the glass in our DFT code, once with HSE06 and twice with dielectric-dependent PBE0, 6 runs (106 atoms): 291 to 486 s each on 16 vCPUs (AMD EPYC, Intel Xeon).", "melt and quench of the insulator on the channel with PET-MAD, 10 runs (283 atoms): 989 to 1,533 s each on 16 vCPUs (AMD EPYC, Intel Xeon).", "r²SCAN relaxation of the stack in our DFT code, 10 runs (379 atoms): 213 to 399 s each on 16 vCPUs (AMD EPYC, Intel Xeon)."]}